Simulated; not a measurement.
{"formula": "ScIr", "space_group": "Pm-3m", "property": "relaxed structure and ground state", "method": {"name": "r²SCAN", "program": "VASP 6.6.1", "in_general": "The crystal is relaxed with density functional theory in VASP, a plane-wave PAW code, using r²SCAN, a meta-GGA functional, with spin. DFT starts from a learned potential's guess (PET-MAD or PET-OMat) where that lies near the starting structure, and from the starting structure too where the guess goes far. A few collinear magnetic orders are tried wherever a moment survives, and the relaxation keeps the starting symmetry unless such an order lowers it. All this is at 0 K, for perfectly ordered crystals, without zero-point energy, spin–orbit coupling, a Hubbard U or long-range dispersion forces. VASP gives the energies, forces and stresses, and our own optimiser moves the atoms and the cell, with the stress corrected for the finite cutoff."}, "structure": {"cell": {"a": 3.211}, "sites": [["Sc", "1a", 0, 0, 0], ["Ir", "1b", 0.5, 0.5, 0.5]], "relaxed_in": "r²SCAN", "starting_structure": "a measured one from the Crystallography Open Database", "before_relaxation": {"space_group": "Pm-3m", "cell": {"a": 3.206}, "sites": [["Sc", "1a", 0, 0, 0], ["Ir", "1b", 0.5, 0.5, 0.5]]}}, "values": {"volume_Å3_per_atom": 16.56, "density_g_per_cm3": 11.89, "formation_energy_eV_per_atom": -1.124, "cohesive_energy_eV_per_atom": 6.68, "band_gap_eV": 0.0, "magnetic_order": "none"}, "measured": ["Measured at an unlisted temperature: a = 3.206 Å (Transactions of the Metallurgical Society of AIME 224, 1082, 1962; COD 1537629). The relaxed volume is 0.5% larger."], "notes_on_the_results": {"notes": ["Relaxed ScIr: space group Pm-3m, 2 atoms in the primitive cell, 16.56 Å³ per atom, 11.89 g/cm³", "Neighbours: Sc has 8 Ir at 2.78 Å and 6 Sc at 3.21 Å. Ir has 8 Sc at 2.78 Å and 6 Ir at 3.21 Å.", "Formation energy: −1.124 eV per atom, from hcp Sc (space group P6_3/mmc, ferromagnetic in r²SCAN, unlike the real metal; the moments lower it by about 40 meV per atom) and fcc Ir (space group Fm-3m).", "Cohesive energy: 6.68 eV per atom, from free atoms. The elements' own are Sc 4.02, Ir 7.09. These all leave out spin–orbit coupling, which usually lowers a free atom's energy more than a bound one's, and so would probably lower the crystal's cohesive energy by up to about 0.38 eV per atom.", "Magnetism: no moments. No lower state came from starting with parallel spins. The first, coarse run had moments, which died in the relaxation.", "Band gap (r²SCAN): none, as the valence and conduction bands overlap, by at least 0.62 eV. The density of states at the Fermi level, averaged over about 0.1 eV, is 0.18 per eV per atom."]}, "run_times": {"this_calculation": ["VASP, r²SCAN single point, 3 runs (2 atoms, light settings): from 19 s (1,372 k-points) to 36 s (1,372 k-points, spin-polarised) on 4 vCPUs (Intel Xeon), summing to 78 s.", "The learned potential PET-OMat, finite-difference Hessian to precondition DFT's relaxation, 3 runs (2 atoms): 4 s each on 4 vCPUs (AMD EPYC), summing to 12 s.", "VASP, r²SCAN relaxation, 3 runs (2 atoms, 2 steps): from 67 s to 72 s (both of those: 1,372 k-points, spin-polarised) on 4 vCPUs (Intel Xeon), summing to 3.5 min.", "VASP, r²SCAN single point with band energies (2 atoms, 1,372 k-points, bands at 521 k-points): 72 s on 4 vCPUs (Intel Xeon).", "Together these used 25 vCPU-minutes."]}}